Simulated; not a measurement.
{"formula": "Sr2ZnWO6", "space_group": "P2_1/c", "property": "point defect", "of": {"defect": "Nb on W's site"}, "method": {"name": "r²SCAN supercell at one k-point, searched from several starting structures in PBEsol, relaxed in VASP, given its energies by single points in our DFT code, corrected for its size, and set against HSE06's band edges", "program": "VASP 6.6.1 for the supercells' structures, with our DFT code for their energies, our DFT code for the band edges and the permittivity, and pydefect 0.10.1 for the correction", "known_error": "Twenty-four acceptors' levels were 0.26 eV from measured ones on average, and mostly too deep; formation energies were 0.5 eV off for Schottky and Frenkel pairs, nearly all in halides, and a like calculation of neutral oxygen vacancies was 0.8 eV off. All those tests but the oxygen vacancies' had VASP's energies for the supercells, and not our DFT code's. The cells weren't relaxed again in our DFT code, which would usually change the energies only slightly."}, "notes": ["Charges from +1 to −1 were calculated, in a supercell of 80 atoms whose images lie 11.2 Å apart. There, at one mean-value k-point, away from Γ, VASP relaxed twelve defect structures with PBEsol, and then, with r²SCAN, the best at each charge that the defect held. A relaxation stops, often at its first step in the second functional, once it is predicted to gain under 4 meV more in the first or 8 meV in the second, and that gain is counted. One that runs out of steps may have up to 50 meV left. The size correction (after Kumagai and Oba) uses a static permittivity of 25 to 32 by axis.", "Where Nb has a partly filled d or f shell, its levels are less sure, since r²SCAN misplaces such a shell.", "This Nb has no valence electron left to give once the defect's charge is −1, so at +1 the further holes are on the host's atoms. Only the nearest neighbours are listed, so longer bonds may be left out. In such a compound of W, HSE06's gap may be too wide as well as too narrow, and the levels' depths err with it. The edges' error also passes into the formation energies of charged states, and of those with a shallow or localised carrier.", "The remaining notes are on the crystal's structure and ground state.", "In a wide-gap oxide of Ti, V, Nb, Ta, Mo or W, the gap in r²SCAN is typically 0 to 15% below the measured edge of absorption, by our tests.", "With spin–orbit coupling a gap in r²SCAN is usually too narrow, so it needn't be nearer the real one than the gap without."], "caution": "Some of these results are doubtful; see the notes after them.", "structure": {"cell": {"a": 5.627, "b": 5.607, "c": 9.713, "beta": 125.35}, "sites": [["Sr", "4e", 0.2524, 0.017, 0.7495], ["Zn", "2a", 0, 0, 0], ["W", "2d", 0.5, 0, 0.5], ["O", "4e", 0.2077, 0.0063, 0.2609], ["O", "4e", 0.2666, 0.7173, 0.0273], ["O", "4e", 0.3125, 0.2373, 0.0279]], "relaxed_in": "r²SCAN", "starting_structure": "a measured one from the Crystallography Open Database"}, "values": {"host_band_gap_eV": 4.58, "stable_charges": [1, -1], "further_charges_may_be_stable": true, "transition_levels": [{"charges": "+1/-1", "above_valence_band_eV": null, "below_conduction_band_eV": null}], "formation_energy_with_fermi_level_at_valence_band_top_eV": {"+1": null, "-1": 2.28}, "formation_energy_with_fermi_level_in_mid_gap_eV": -0.01, "growth_for_these_energies": {"favours_the_defect": "most", "chemical_potentials_from_elements_at_0_K_eV": {"Nb": -8.94, "W": -8.28}, "in_equilibrium_with": ["O₂ gas at 1000 K and 1 bar", "solid ZnO from the Materials Project", "solid Sr₃WO₆ from the Materials Project", "solid Sr₃ZnNb₂O₉ from the Materials Project"]}}, "ground_state": {"method": "r²SCAN", "program": "our DFT code", "energy_above_hull_meV_per_atom": 0, "magnetic_order": "none"}, "notes_on_the_results": {"notes": ["The perfect crystal gains by a distortion that a defect or a carrier set off in another calculation, so it is probably unstable at 0 K, and these numbers are for the undistorted form.", "Aligned by the mean electrostatic potential, HSE06's valence-band top lies 0.88 eV below r²SCAN's, and its conduction-band bottom 0.37 eV above r²SCAN's, whose gap is 3.32 eV with the supercell's settings. These values leave out spin–orbit coupling, which narrows the ground state's gap by 0.10 eV. Unless it is said below, a deep level stays put while those edges move, so its depth changes by that edge's shift.", "The formation energies and levels are from single points in our DFT code with r²SCAN, at the same k-point, on the structures that VASP relaxed: the perfect cell's and the defect's at charges of +1, 0 and −1, and also as the trapped hole distorts it. The elements' energies are our DFT code's too, as the chemical potentials are. The structures, the spins, the orbitals that decide which states count and the relaxation that follows a capture are VASP's. So are r²SCAN's own gap and band edges above.", "At a charge of −1, it has 6 O at 1.99 Å, where W had 6 O at 1.92 Å. At a charge of +1, it has 6 O at 1.88 to 2.19 Å, where W had 6 O at 1.92 Å, and lies 0.3 Å off the site, and one O atom has moved 1.1 Å off its site, and two O have formed a bond of 1.52 Å.", "The following capture's numbers are only for information, and aren't settled, since one of its two states is never stable. At a charge of 0 the defect can capture an electron from the conduction-band bottom, which frees 3.75 eV. The atoms then move, by 3.1 amu^½ Å in mass-weighted distance, and give 1.12 eV to phonons, so the emission peaks at 2.63 eV. Of that relaxation, 0.38 eV is the correction for the cell's size, mostly for the ions' polarisation beyond it. The motion and its forces are only those within the cell. By the forces that set off that motion, the phonons' mean energy is 49 meV, and so the Huang–Rhys factor is 23. That makes the band 0.55 eV wide at half its height in the cold, and 0.64 eV at 300 K. The two states' parabolas cross 1.5 eV up, which is the classical barrier to capture without light. Any error in HSE06's gap passes into these energies. This capture is at the level (0/−1), 0.83 eV above the valence-band top and 3.75 eV below the conduction-band bottom. That isn't among the levels above, since the state at a charge of 0 misses being stable by 0.10 eV where it comes nearest. In that state the hole traps itself. It is shared by two O, which close from 2.81 to 2.53 Å and hold 48% and 28% of its orbital.", "With the Fermi level at the valence-band top, the formation energy is 1.45 eV at a charge of 0. By these runs that charge is never stable.", "O₂ is taken as no richer than at 1000 K and 1 bar, and all else is at 0 K. With the Fermi level less than 2.31 eV below the conduction-band bottom its energy is below zero, so it would form until it had pushed the Fermi level back.", "With two or more holes, this defect may have a lower structure than the search found, since two O atoms can then bond, and not every pair was tried. So the values that this is likeliest to change aren't given, and the others are for the structures that were found."]}, "run_times": {"this_property": ["Our DFT code, r²SCAN single point, 6 runs: from 8 s (20 atoms, 36 k-points) to 88 s (80 atoms, 1 k-point, spin-polarised) on 4 vCPUs, summing to 5.0 min.", "Our DFT code, HSE06 single point with band energies (20 atoms, 24 k-points, bands at 6 k-points): 1.9 min on 16 vCPUs (AMD EPYC).", "Our DFT code, r²SCAN single point with band energies (20 atoms, 80 k-points, bands at 4 k-points): 14 s on 4 vCPUs (AMD EPYC).", "Our DFT code, r²SCAN DFPT Γ-point phonons, permittivity and Born charges with their ground state (20 atoms, 36 k-points, further k-points of its own for the field's response): 29 s on 16 vCPUs (AMD EPYC).", "pydefect, finite-size charge corrections, 18 runs: 2 to 4 s each on 4 vCPUs, summing to 46 s.", "Our DFT code, r²SCAN single point with band energies (20 atoms, 80 k-points, bands at 14 k-points): 41 s on 4 vCPUs (Intel Xeon).", "Its runs, timed or not, include those on the perfect crystal, and any on an element, but not those behind its hull of competing phases."]}}